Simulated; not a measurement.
{"formula": "Ca3Pd6Ga2", "space_group": "Im-3m", "property": "optical response and colour of a metal", "method": {"name": "r²SCAN", "program": "dft", "known_error": "In our tests on 21 metals, its reflectance near 633 nm missed the measured one by 4 percentage points in the median, but by 19 to 28 in copper, TiN and AuAl₂, and in an earlier test by 38 in VN."}, "notes": ["The spectrum is that of independent particles, without local fields or spin–orbit coupling. The free electrons' damping isn't calculated, but taken as 0.1 eV. The transitions between bands are smeared by 0.1 eV, and their lifetimes, which would smooth peaks and dips, are left out.", "A reflectance is a flat surface's at normal incidence, and the colour is that of its mirror reflection in daylight. They and ε are means over polarisations. The film is free-standing and has that mean ε, and the sunlight is AM1.5G. The sphere is far smaller than the wavelength, and a value for a range is a mean over photon energy. The dip is the lowest clear local minimum from 390 to 750 nm, and its place is only rough.", "The lowest plasmon is taken as the first energy at which ε₁ rises through zero with an ε₂ under 2, or under 5 if that zero is sharp. The strongest peak of energy loss can lie far higher. Over 8 eV ε₁ often grazes zero, so the plasmon can be many eV wide, and another zero could have counted. Its energy hasn't been tested against measurement."], "values": {"unscreened_plasma_energy_of_free_electrons_eV": 3.92, "lowest_plasmon_eV": 10.53, "interband_onset_eV": null, "reflectance_percent": {"450 nm": 42, "550 nm": 52, "633 nm": 56, "650 nm": 55}, "permittivity_at_633_nm": {"ε1": -4.7, "ε2": 16}, "dip_in_reflectance": {"wavelength_nm": 440, "reflectance_percent": 42}, "interband_ε2": {"0.5 eV": 54, "0.75 eV": 30, "1 eV": 29, "1.25 eV": 22, "1.5 eV": 16, "2 eV": 15, "3 eV": 9.7, "5 eV": 3.7}, "plasmonic_quality_−ε1/ε2_at_633_nm": 0.3, "colour_CIELAB": {"L*": 77, "a*": 2, "b*": 10, "C*": 10}, "sunlight_absorbed_by_an_opaque_piece_percent": 41, "daylight_through_a_10_nm_film_percent": 36, "absorption_of_a_small_sphere_in_water_um2_per_um3": {"400 to 700 nm": 24, "700 to 1350 nm": 7.2}, "mean_interband_ε2_from_800_to_2500_nm": 27}, "structure": {"cell": {"a": 9.507}, "sites": [["Ca", "12e", 0.3033, 0, 0], ["Pd", "24h", 0, 0.3217, 0.3217], ["Ga", "8c", 0.25, 0.25, 0.25]], "relaxed_in": "r²SCAN", "starting_structure": "a calculated one from the Alexandria database"}, "ground_state": {"method": "r²SCAN", "program": "dft", "energy_above_hull_meV_per_atom": 18, "magnetic_order": "none"}, "notes_on_the_results": {"notes": ["The mean ε₁ first rises through zero at 6.65 eV, but with an ε₂ of 2.4 that is too damped to count as a plasmon. With such a loss a zero counts only if its width is under a fifth of its energy, and this one's width is 1.90 eV. The lowest zero that is sharp, or has little loss, is the plasmon at 10.53 eV.", "The mean ε₂ of the transitions between bands is already over 1 at 0.3 eV, the lowest energy that is looked at, so no onset is given. A clear window, in which it stays under 1 just above the plasmon, is looked for only where the plasmon lies under 5 eV.", "Between 0.5 and 5 eV, a small sphere of it in water absorbs with its most prominent peak at 4.68 eV, where its cross-section for each volume is 109 μm² per μm³ and ε is −1.9 + 3.9i. The sphere's plasmon needs ε₁ near −3.5 and a small ε₂."]}, "run_times": {"this_property": ["r²SCAN single point with independent-particle optics (22 atoms, 6×6×6 k-mesh, 380 bands, k·p interpolation between the k-points): 5.1 min on 4 vCPUs (Intel Xeon)."]}}